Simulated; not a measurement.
{"formula": "Cu2AgAu2", "space_group": "P4/mbm", "property": "relaxed structure and formation energy", "method": {"name": "r²SCAN", "program": "dft", "known_error": "On alloys and other crystals with few anions or none in our tests, it missed measured formation enthalpies by 0.05 eV per atom and volumes by 1.5% on average. Its competing phases and elements may have used any of our builds. Put on one zero, their energies agreed within 0.13 meV per atom in nine of ten, but about one magnetic run in fifty ended in another state."}, "notes": ["A learned potential took the relaxation's first steps, and DFT finished it. No distortion of lower symmetry was looked for, except any that an order of spins or orbitals brings, so the crystal may be unstable against one.", "The values with spin–orbit coupling rest on a further run, with no atom moved. All the others leave it out.", "The hull is built from a list of measured and predicted phases of these elements, in the same method. Most of those were relaxed by a learned potential and then loosely by DFT, which in a few left the potential's cell as it was.", "In our tests the cohesive energies of 22 transition metals missed by 0.4 eV per atom on average, and a compound carries its elements' errors in proportion.", "The states at the Fermi level are averaged over about 0.1 eV.", "The formation energy is relative to fcc Cu, fcc Ag and fcc Au.", "Our list of phases has no other structure of this formula, so none was compared."], "structure": {"cell": {"a": 7.382, "c": 2.857}, "sites": [["Cu", "4g", 0.1207, 0.6207, 0], ["Ag", "2a", 0, 0, 0], ["Au", "4h", 0.3252, 0.8252, 0.5]], "relaxed_in": "r²SCAN", "before_relaxation": {"source": "a calculated one from the Alexandria database", "space_group": "P4/mbm", "cell": {"a": 7.358, "c": 2.984}, "sites": [["Cu", "4g", 0.122, 0.622, 0], ["Ag", "2a", 0, 0, 0], ["Au", "4h", 0.3266, 0.8266, 0.5]]}}, "values": {"formation_energy_eV_per_atom": -0.001, "energy_above_hull_meV_per_atom": 59, "cohesive_energy_eV_per_atom": 3.5, "band_gap_eV": 0.0, "states_at_fermi_level_per_eV_per_atom": 0.3, "unenhanced_sommerfeld_coefficient_mJ_per_K2_per_mol_of_atoms": 0.7, "density_g_per_cm3": 13.42, "volume_Å3_per_atom": 15.57, "magnetic_order": "none", "formation_energy_with_spin_orbit_eV_per_atom": -0.008, "band_gap_with_spin_orbit_eV": 0.0, "states_at_fermi_level_with_spin_orbit_per_eV_per_atom": 0.29, "dimensions_of_bonding": 3, "is_polar": false, "nearest_neighbours_Å": {"Cu–Cu": 2.52, "Cu–Au": 2.57, "Ag–Ag": 2.86}, "neighbours": {"Cu": "3 Cu (1 at 2.52 and 2 at 2.86 Å), 6 Au (2 at 2.57 and 4 at 2.64 Å) and 2 Ag at 2.94 Å", "Ag": "2 Ag at 2.86 Å, 4 Cu at 2.94 Å and 8 Au at 3.08 Å", "Au": "6 Cu (2 at 2.57 and 4 at 2.64 Å), 2 Au at 2.86 Å and 4 Ag at 3.08 Å"}, "lowest_mixture_of_other_formulas": [{"formula": "Cu3Au", "space_group": "Pm-3m", "share_of_atoms": 0.4, "formation_energy_eV_per_atom": -0.041, "structure_is_from": "the Materials Project"}, {"formula": "CuAgAu2", "space_group": "P4/mmm", "share_of_atoms": 0.4, "formation_energy_eV_per_atom": -0.069, "structure_is_from": "Alexandria"}, {"formula": "AgAu", "space_group": "P4/mmm", "share_of_atoms": 0.2, "formation_energy_eV_per_atom": -0.079, "structure_is_by_analogy": true}], "energy_above_that_mixture_meV_per_atom": 59}, "notes_on_the_results": {"notes": ["No lower state came from starting with parallel spins."]}, "run_times": {"relaxation_and_ground_state": ["The learned potential PET-MAD, first guess at the structure, which DFT may not use (10 atoms): 12 s on 4 vCPUs (AMD EPYC).", "r²SCAN single point, 5 runs (10 atoms): from 9 s (72 k-points, spin-polarised) to 34 s (550 k-points) on 4 vCPUs, summing to 1.7 min.", "r²SCAN relaxation (10 atoms, 252 k-points, 5 steps): 57 s on 4 vCPUs (Intel Xeon).", "r²SCAN relaxation (10 atoms, 550 k-points, 7 steps): 13 s on 16 vCPUs (AMD EPYC).", "r²SCAN single point with band energies (10 atoms, 288 k-points, bands at 160 k-points): 11 s on 16 vCPUs (AMD EPYC).", "r²SCAN single point with density of states (10 atoms, 108 k-points, 864-point k-mesh for the density of states): 28 s on 4 vCPUs (Intel Xeon).", "r²SCAN+SOC single point with density of states (10 atoms, 108 k-points, 864-point k-mesh for the density of states): 22 s on 16 vCPUs (AMD EPYC).", "Together these used 26 vCPU-minutes."]}}